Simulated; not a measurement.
{"material": "amorphous SiO₂/largely crystalline HfO₂ with an oxide layer of Mg", "family": "dipole layers between amorphous silica and largely crystalline hafnia", "design": {"dopant": "Mg", "codopant": null, "share": 50}, "added_cations_1e14_per_cm2": {"Mg": 7.26}, "method": "Learned potentials made this structure. NEP89 quenched the two films, and PET-MAD relaxed them, and then, with every mass set to 25 u, melted the middle of the stack at 5000 K, held it at 3200 K for 4.5 ps, cooled it to 1400 K in 9 ps and then to 100 K, and relaxed it. r²SCAN at 500 eV (PAW, Γ point, dipole correction) then relaxed it for up to 12 steps, towards 0.12 eV/Å. Atoms tagged 0 stayed where the potentials put them, and those tagged 2 moved as one body. A threshold shift is the vacuum step of a blank, which is the same stack with a layer of HfO₂, less this stack's.", "check_against_measurements": "This method missed its check: for six elements, differences between mean shifts were 0.32 V off, where 0.25 was allowed and predicting no change gives 0.44. That supports a large change's direction, and not its size. The other quantities are unchecked.", "limits": "There is no silicon channel, gate metal or fixed charge, and the layer was put at the interface by hand. The potentials have no explicit long-range electrostatics. PET-MAD's energies favour large dipoles more than r²SCAN's do, so it probably exaggerates differences between layers. The slab's free faces can set its gap.", "note": "This is one small glass. Its step scatters by about 0.8 V from glass to glass, so only the mean of many is a prediction. A state's shares are as the DFT code divides it among the atoms, and another division would give other shares.", "caution": "Some of these results are doubtful; see the notes after them.", "zero_of_the_shifts": "The blank only adds HfO₂ to HfO₂, which should shift nothing, yet its vacuum step lies 0.26 ± 0.05 V from that of the stack with no layer, for an unknown cause. So the zero of these shifts is unsure by about that much, and those from the blank were mostly more negative than the measured ones.", "threshold_shift_of_all_cells_V": {"mean": -0.404, "standard_error": 0.085, "cells": 128, "mean_from_the_stack_with_no_layer": -0.139}, "r2SCAN": {"vacuum_step_hafnia_less_silica_eV": -1.008, "slab_gap_eV": 4.106, "highest_filled_state_shares": {"Si": 0.0, "O": 0.96, "Hf": 0.04, "Mg": 0.0}, "lowest_empty_state_shares": {"Si": 0.02, "O": 0.52, "Hf": 0.37, "Mg": 0.08}, "threshold_shift_V": -0.384, "largest_force_left_eV_per_angstrom": 0.073, "dopants": {"Mg": {"effective_coordination_number": 4.0, "oxygen_bond_angstrom": 2.009, "share_of_its_oxygens_on_Si": 0.39, "share_of_its_oxygens_on_Hf": 0.79}}, "Si_O_Si_bridges": 41, "oxygens_on_one_Si": 14, "O_O_bonds": 0}, "structure_from_the_learned_potentials": {"cell_angstrom": [10.5, 10.5, 28.0], "elements": "Si O O O O O O O O O Si Si O Si O O O O O Si O O Si Si Si O O Si O O O O O Si Si Si Si O O O Si O Si O O Si O Si O O O O O O O Si Si O O Si O Si Si O O Si O O O O O Si Hf Hf O Hf Hf O O O Hf O Hf O O O O O O O O O O O Hf Hf O O O O O O O O O O O Hf O O O Hf O Hf Hf O Hf O O Hf O Hf Hf O O Hf O O Hf O O Hf Hf O Hf O O O Hf O Hf O O Hf Mg Mg O Mg O Mg O O O Mg Mg O Mg Mg O O", "tags": "0100100000001111101000011001101000111101010101101010101100100110000111101112121222122222222111221122211212211212121112121222111221112121111212211111111111111111", "positions_angstrom": [[1.001, 0.464, 6.313], [10.328, 6.523, 9.806], [0.733, 9.462, 5.686], [10.414, 1.648, 5.972], [0.551, 9.115, 10.125], [9.079, 9.995, 8.65], [3.467, 5.588, 7.525], [7.79, 6.24, 5.325], [2.524, 7.428, 5.7], [0.857, 7.606, 7.638], [3.625, 1.691, 6.777], [9.263, 5.832, 5.908], [1.471, 0.542, 12.39], [4.702, 8.644, 13.224], [6.887, 1.354, 12.426], [7.769, 2.252, 10.149], [7.525, 6.5, 11.596], [1.061, 4.887, 7.874], [8.238, 7.661, 14.747], [0.24, 6.236, 8.268], [2.949, 3.075, 7.263], [9.174, 3.035, 8.004], [0.988, 7.881, 6.035], [7.742, 4.879, 11.549], [2.491, 3.828, 11.314], [4.939, 6.402, 5.377], [7.831, 2.153, 5.947], [0.386, 1.555, 11.681], [1.083, 3.049, 11.607], [4.55, 7.909, 7.457], [5.192, 1.77, 10.327], [6.599, 3.22, 8.004], [0.977, 0.293, 7.919], [2.572, 4.368, 8.137], [8.182, 1.221, 13.456], [0.066, 10.345, 9.195], [0.834, 7.568, 10.571], [7.629, 8.941, 10.468], [10.41, 6.859, 5.315], [6.049, 8.352, 12.378], [3.802, 6.824, 6.492], [0.066, 1.137, 10.167], [9.294, 2.764, 6.381], [8.103, 4.684, 9.948], [5.089, 1.95, 6.109], [6.714, 7.776, 11.066], [2.758, 4.071, 9.733], [7.906, 3.385, 8.982], [3.648, 2.891, 12.018], [3.947, 0.714, 8.01], [4.962, 8.112, 14.733], [9.305, 6.053, 7.532], [8.219, 10.157, 13.933], [6.349, 5.993, 7.487], [0.534, 7.392, 12.192], [6.498, 2.249, 11.15], [7.565, 9.588, 8.981], [6.233, 4.165, 5.55], [7.569, 9.523, 16.545], [6.339, 5.727, 5.88], [6.504, 0.295, 8.755], [4.952, 0.481, 9.295], [8.483, 9.218, 15.243], [2.498, 0.951, 5.865], [7.126, 8.416, 7.962], [6.422, 2.822, 6.418], [9.533, 4.225, 5.655], [8.705, 4.761, 12.843], [5.664, 7.25, 9.852], [6.38, 3.861, 11.726], [4.424, 9.764, 10.132], [5.906, 7.376, 8.192], [3.36, 1.5, 16.454], [0.42, 0.133, 17.346], [8.09, 2.226, 14.657], [8.772, 7.058, 22.256], [5.323, 6.875, 18.81], [1.768, 8.312, 20.672], [4.821, 8.701, 18.012], [1.771, 0.338, 20.866], [3.521, 9.724, 21.156], [5.27, 8.312, 20.674], [4.525, 4.273, 13.609], [0.024, 5.908, 22.68], [3.521, 3.102, 22.627], [8.771, 5.586, 20.87], [0.021, 8.348, 22.628], [5.269, 3.062, 20.67], [7.017, 3.1, 22.626], [7.02, 8.351, 22.631], [3.522, 0.661, 22.68], [5.227, 6.318, 16.873], [1.453, 4.686, 16.725], [2.257, 8.482, 14.601], [3.521, 4.473, 21.155], [0.021, 9.723, 21.158], [2.522, 7.103, 17.031], [7.233, 7.038, 18.738], [0.022, 3.1, 22.625], [7.02, 0.661, 22.685], [1.771, 3.063, 20.67], [4.374, 1.234, 18.304], [6.816, 1.835, 18.022], [3.522, 5.911, 22.683], [4.691, 0.007, 16.017], [8.77, 8.313, 20.674], [5.273, 0.337, 20.866], [3.546, 8.666, 16.272], [4.0, 5.03, 18.877], [5.27, 5.587, 20.867], [3.606, 7.758, 12.428], [7.02, 9.723, 21.16], [1.549, 1.951, 17.317], [1.772, 7.058, 22.254], [5.345, 3.05, 18.541], [9.597, 1.64, 17.66], [5.984, 10.46, 17.622], [8.77, 0.336, 20.871], [7.247, 9.937, 19.118], [5.272, 1.808, 22.254], [9.651, 7.046, 17.721], [8.771, 1.809, 22.255], [5.27, 7.058, 22.256], [7.019, 5.912, 22.68], [2.322, 10.033, 17.054], [3.268, 1.236, 13.197], [2.756, 5.111, 12.285], [0.022, 0.661, 22.681], [1.772, 1.81, 22.254], [10.212, 4.42, 18.986], [10.278, 9.765, 18.939], [0.073, 3.394, 17.354], [7.019, 4.474, 21.155], [6.876, 4.431, 19.019], [0.022, 4.474, 21.155], [2.151, 0.972, 14.819], [10.093, 9.653, 15.646], [8.918, 4.472, 16.601], [8.589, 5.509, 18.338], [1.774, 5.588, 20.864], [2.062, 6.736, 13.543], [3.517, 8.352, 22.626], [8.77, 3.062, 20.672], [3.381, 5.253, 16.874], [1.029, 9.97, 14.201], [6.331, 6.809, 15.232], [0.449, 6.328, 14.587], [9.432, 6.625, 13.38], [6.216, 5.006, 14.361], [8.378, 1.322, 19.105], [4.174, 2.555, 14.498], [4.407, 10.214, 13.146], [4.244, 3.367, 16.875], [7.992, 4.087, 14.714], [3.788, 8.046, 10.451], [9.566, 1.485, 12.595], [8.643, 8.534, 18.627], [0.618, 6.571, 16.525], [3.415, 5.488, 14.737], [2.259, 7.1, 10.084]]}, "structure_after_r2SCAN": {"cell_angstrom": [10.5, 10.5, 28.0], "elements": "Si O O O O O O O O O Si Si O Si O O O O O Si O O Si Si Si O O Si O O O O O Si Si Si Si O O O Si O Si O O Si O Si O O O O O O O Si Si O O Si O Si Si O O Si O O O O O Si Hf Hf O Hf Hf O O O Hf O Hf O O O O O O O O O O O Hf Hf O O O O O O O O O O O Hf O O O Hf O Hf Hf O Hf O O Hf O Hf Hf O O Hf O O Hf O O Hf Hf O Hf O O O Hf O Hf O O Hf Mg Mg O Mg O Mg O O O Mg Mg O Mg Mg O O", "tags": "0100100000001111101000011001101000111101010101101010101100100110000111101112121222122222222111221122211212211212121112121222111221112121111212211111111111111111", "positions_angstrom": [[1.001, 0.464, 6.313], [10.28, 6.554, 9.787], [0.733, 9.462, 5.686], [10.414, 1.648, 5.972], [0.558, 9.153, 10.124], [9.079, 9.995, 8.65], [3.467, 5.588, 7.525], [7.79, 6.24, 5.325], [2.524, 7.428, 5.7], [0.857, 7.606, 7.638], [3.625, 1.691, 6.777], [9.263, 5.832, 5.908], [1.371, 0.612, 12.314], [4.619, 8.652, 13.162], [6.78, 1.379, 12.385], [7.741, 2.26, 10.146], [7.493, 6.509, 11.58], [1.061, 4.887, 7.874], [8.136, 7.676, 14.647], [0.24, 6.236, 8.268], [2.949, 3.075, 7.263], [9.174, 3.035, 8.004], [0.988, 7.881, 6.035], [7.684, 4.884, 11.516], [2.41, 3.845, 11.275], [4.939, 6.402, 5.377], [7.831, 2.153, 5.947], [0.289, 1.625, 11.62], [0.968, 3.125, 11.533], [4.55, 7.909, 7.457], [5.141, 1.791, 10.273], [6.599, 3.22, 8.004], [0.977, 0.293, 7.919], [2.572, 4.368, 8.137], [8.094, 1.243, 13.378], [0.056, 10.364, 9.186], [0.795, 7.591, 10.544], [7.611, 8.95, 10.472], [10.41, 6.859, 5.315], [5.991, 8.345, 12.361], [3.802, 6.824, 6.492], [0.002, 1.185, 10.109], [9.294, 2.764, 6.381], [8.091, 4.694, 9.93], [5.089, 1.95, 6.109], [6.682, 7.79, 11.057], [2.759, 4.069, 9.716], [7.906, 3.385, 8.982], [3.534, 2.878, 11.974], [3.947, 0.714, 8.01], [4.856, 8.141, 14.679], [9.305, 6.053, 7.532], [8.184, 10.164, 13.785], [6.349, 5.993, 7.487], [0.47, 7.426, 12.15], [6.436, 2.277, 11.102], [7.565, 9.588, 8.981], [6.233, 4.165, 5.55], [7.438, 9.585, 16.376], [6.339, 5.727, 5.88], [6.504, 0.295, 8.755], [4.949, 0.471, 9.283], [8.386, 9.234, 15.116], [2.498, 0.951, 5.865], [7.126, 8.416, 7.962], [6.422, 2.822, 6.418], [9.533, 4.225, 5.655], [8.63, 4.741, 12.814], [5.65, 7.243, 9.84], [6.306, 3.889, 11.649], [4.439, 9.736, 10.101], [5.906, 7.376, 8.192], [3.218, 1.56, 16.379], [0.294, 0.208, 17.204], [7.992, 2.215, 14.606], [8.635, 7.14, 22.102], [5.21, 6.921, 18.69], [1.632, 8.394, 20.517], [4.732, 8.753, 17.866], [1.635, 0.42, 20.712], [3.384, 9.806, 21.001], [5.134, 8.394, 20.519], [4.404, 4.284, 13.541], [-0.112, 5.99, 22.525], [3.384, 3.184, 22.472], [8.635, 5.668, 20.716], [-0.116, 8.43, 22.474], [5.133, 3.144, 20.516], [6.88, 3.182, 22.472], [6.884, 8.433, 22.477], [3.386, 0.743, 22.526], [5.113, 6.326, 16.776], [1.314, 4.76, 16.62], [2.156, 8.521, 14.508], [3.385, 4.555, 21.001], [-0.116, 9.805, 21.004], [2.418, 7.164, 16.952], [7.108, 7.121, 18.625], [-0.115, 3.182, 22.47], [6.884, 0.743, 22.53], [1.635, 3.145, 20.516], [4.259, 1.283, 18.188], [6.687, 1.909, 17.86], [3.385, 5.993, 22.528], [4.546, 0.07, 15.886], [8.634, 8.395, 20.519], [5.136, 0.419, 20.712], [3.419, 8.738, 16.192], [3.836, 5.068, 18.777], [5.133, 5.669, 20.713], [3.544, 7.745, 12.364], [6.884, 9.805, 21.006], [1.403, 2.026, 17.188], [1.636, 7.14, 22.099], [5.22, 3.108, 18.406], [9.454, 1.704, 17.48], [5.872, 10.524, 17.461], [8.634, 0.418, 20.717], [7.123, 10.02, 18.961], [5.135, 1.89, 22.1], [9.515, 7.12, 17.601], [8.634, 1.891, 22.101], [5.134, 7.14, 22.102], [6.883, 5.994, 22.526], [2.203, 10.098, 16.998], [3.169, 1.234, 13.165], [2.679, 5.127, 12.232], [-0.115, 0.743, 22.526], [1.636, 1.892, 22.099], [10.08, 4.485, 18.84], [10.136, 9.866, 18.796], [-0.073, 3.466, 17.208], [6.883, 4.556, 21.001], [6.726, 4.528, 18.864], [-0.114, 4.556, 21.0], [2.01, 0.967, 14.747], [9.986, 9.649, 15.538], [8.766, 4.54, 16.479], [8.457, 5.586, 18.216], [1.637, 5.67, 20.709], [1.983, 6.755, 13.495], [3.38, 8.434, 22.471], [8.634, 3.144, 20.517], [3.241, 5.299, 16.792], [0.905, 9.97, 14.076], [6.221, 6.822, 15.15], [0.365, 6.352, 14.518], [9.347, 6.624, 13.326], [6.094, 5.011, 14.276], [8.253, 1.377, 18.937], [4.048, 2.572, 14.44], [4.302, 10.212, 13.046], [4.094, 3.421, 16.771], [7.858, 4.082, 14.652], [3.745, 8.036, 10.397], [9.457, 1.574, 12.513], [8.513, 8.611, 18.491], [0.515, 6.654, 16.453], [3.309, 5.502, 14.665], [2.206, 7.089, 10.04]]}, "notes_on_the_results": {"known_limit": "The melt's height was fixed by an assumed volume for each oxide, mostly near its crystal's, so the added thickness largely repeats that input, and says little about which volumes suit a glass. Also, the blank's own HfO₂ opens about two Si–O–Si bridges a cell, and leaves about four more oxygens on one Si, so a gain in bridges against the blank needn't mean that a layer makes any. "}, "run_times": ["melt and quench of 2 cells with the learned potential PET-MAD, 64 runs (160 atoms): 1,959 to 4,689 s each on 4 vCPUs (AMD EPYC, Intel Xeon).", "r²SCAN relaxation, 128 runs (160 atoms): 95 to 532 s each on 16 vCPUs (AMD EPYC, Intel Xeon).", "HSE06 single point, 4 runs (160 atoms): 400 to 609 s each on 16 vCPUs (AMD EPYC, Intel Xeon)."]}